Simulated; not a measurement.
{"formula": "Li2GaBO4", "space_group": "I-4", "property": "refractive index and optical absorption", "method": {"name": "r²SCAN by independent particles, moved to HSE06's gap, without excitons, local fields, phonons or spin–orbit coupling", "program": "dft", "known_error": "In our tests on 54 crystals with direct gaps over 1.2 eV, it missed the refractive index measured below the gap by 3% on average, while Abbe numbers were about a quarter too high, and absorption near the edge was often only half the measured."}, "notes": ["The onsets share the error of HSE06's gap. In our tests on 19 crystals other than halides to which it gave over 6 eV, HSE06 missed the measured gap, mostly an edge of absorption, by 0.65 eV on average, and was usually too narrow.", "The remaining notes are on the crystal's structure and ground state.", "The gap in r²SCAN is typically 20 to 30% too narrow, by our tests."], "values": {"refractive_index_at_long_wavelengths": 1.69, "electronic_permittivity": 2.85, "refractive_index_at_589_nm": 1.7, "refractive_index_at_589_nm_by_polarisation": {"across c": 1.7, "along c": 1.72}, "birefringence_at_long_wavelengths": 0.021, "birefringence_at_589_nm": 0.022, "abbe_number": 65, "onset_of_direct_absorption_at_1_per_μm_eV": 6.78, "onset_above_band_gap_eV": 0.2, "onset_of_direct_absorption_at_10_per_μm_eV": 7.14, "direct_absorption_at_589_nm_per_μm": 0, "efficiency_of_an_ideal_solar_cell_0.5_μm_thick_by_direct_absorption_percent": 0.0}, "structure": {"cell": {"a": 4.344, "c": 7.531}, "sites": [["Li", "2a", 0, 0, 0], ["Li", "2c", 0, 0.5, 0.25], ["Ga", "2b", 0, 0, 0.5], ["B", "2d", 0, 0.5, 0.75], ["O", "8g", 0.1929, 0.2912, 0.6391]], "relaxed_in": "r²SCAN", "starting_structure": "a calculated one from the Alexandria database"}, "ground_state": {"method": "r²SCAN", "program": "dft", "energy_above_hull_meV_per_atom": 31, "magnetic_order": "none"}, "notes_on_the_results": {"notes": ["Every transition is moved up by 1.17 eV, which makes the least direct gap 6.75 eV, as in HSE06. The band gap in HSE06 is 6.58 eV, and without phonons nothing is absorbed between the two.", "The transition across r²SCAN's least direct gap, at Γ, is allowed: its Kane energy 2|p|²/m is 3.19 eV, as a mean over polarisations (0.00 across c and 9.6 along c). Another strong transition lies only 0.12 eV higher, and isn't counted.", "Some polarisation reaches 1 per μm at 6.75 eV, and at 6.86 eV all of them do, a spread of 0.11 eV. By axis, it is first reached at 6.86 eV across c and 6.75 eV along c.", "Up to 14 eV, the mean ε₂, smoothed by 0.1 eV, has peaks of 2.4 at 8.8 eV, 2.1 at 9.8 eV and 3.4 at 11.7 eV."]}, "run_times": {"this_property": ["HSE06 single point with band energies (8 atoms, 75 k-points, bands at 5 k-points): 10 s on 16 vCPUs (Intel Xeon).", "r²SCAN single point with independent-particle optics (8 atoms, 245 k-points, 43 bands, k·p interpolation between the k-points): 25 s on 4 vCPUs (Intel Xeon).", "r²SCAN single point with independent-particle optics (8 atoms, 245 k-points, 1 k-point for the optics, 15 empty bands): 13 s on 4 vCPUs (Intel Xeon).", "Together these used 5.2 vCPU-minutes."]}}